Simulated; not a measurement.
{"formula": "Nb8Co", "space_group": "I4/mmm", "property": "magnetic ground state among collinear orders", "method": {"name": "r²SCAN", "program": "dft", "known_error": "On metals of V to Ni other than oxides and halides in our tests, it told rightly whether a magnet has a net moment or is an antiferromagnet in 82 of 96, made strong magnets' net moments 14% too large on average, and gave moments to 13 of 22 that have no magnetic order. Its competing phases and elements may have used any of our builds. Put on one zero, their energies agreed within 0.13 meV per atom in nine of ten, but about one magnetic run in fifty ended in another state."}, "notes": ["The moments are spins alone, and a site's is that within a sphere whose radius is about 0.4 of its atom's shortest bond.", "A label such as Nb1 counts that element's sites, in the structure's order.", "r²SCAN puts the magnetic metals Cr, Fe and Co too low in energy beside many of their compounds, so one that has been made can seem unstable, most of all where that element is among its competing phases.", "Plain r²SCAN's moments in the antiferromagnetic metals that we tested were about right where the measured ones are large, but 1 to 2 μB too high where those are about 2 μB or less. Plain r²SCAN also gives moments, small or large, to many metals that have no magnetic order."], "caution": "Some of these results are doubtful; see the notes after them.", "structure": {"cell": {"a": 9.696, "c": 3.3}, "sites": [["Nb", "8h", 0.3389, 0.3389, 0], ["Nb", "8i", 0.3291, 0, 0], ["Co", "2a", 0, 0, 0]], "relaxed_in": "r²SCAN", "starting_structure": "a guess, made by putting other elements into a known structure and scaling its cell"}, "values": {"magnetic_order": "antiferromagnetic", "kind_of_order_is_decided_in_this_method": false, "net_moment_μB_per_formula_unit": 0.0, "site_moments_μB": {"Nb1": [0.09, -0.09, 0.0], "Co": [1.46, -1.46]}, "list_of_orders": [{"order": "the ground state's order (spins opposed in none of the Co–Co pairs at 3.31 Å and half at 7.05 Å)", "energy_meV_per_magnetic_atom": -0.3}, {"order": "parallel spins", "energy_meV_per_magnetic_atom": 0}, {"order": "spins opposed in none of the Co–Co pairs at 3.31 Å and all at 7.05 Å", "energy_meV_per_magnetic_atom": 4.3}, {"order": "spins opposed in none of the Co–Co pairs at 3.31 Å and 1/4 at 7.05 Å", "energy_meV_per_magnetic_atom": 4.8}, {"order": "spins opposed in all of the Co–Co pairs at 3.31 Å and half at 7.05 Å", "energy_meV_per_magnetic_atom": 42}]}, "ground_state": {"method": "r²SCAN", "program": "dft", "energy_above_hull_meV_per_atom": 21}, "notes_on_the_results": {"notes": ["By their coarse meshes of k-points, the list's energies can be several meV off.", "The magnetic order is undecided, since the lowest states are too close to rank with confidence. One of them has a net moment of 0.4 μB per formula unit, and the values are for another. Spins are parallel out to 6.60 Å, and opposed in half of the Co–Co pairs at 7.05 Å and in half at 8.46 Å. The spins form alternating (110) layers, 6.9 Å apart.", "This is the lowest state found from eight collinear starts. The list's distances and energies, per Co, are from rougher runs with fewer k-points, on the structure relaxed from parallel spins. With the two compared states relaxed and with the full k-points, this state lies 3.0 meV per Co below parallel spins. The list leaves out further states, from +9.5 up.", "In its magnetic order, a distortion strains the crystal by up to 0.3%, which is averaged out in the structure that is given."]}}